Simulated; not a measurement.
{"formula": "Al4C2SeS", "space_group": "I-4", "property": "lattice thermal conductivity", "of": {"temperature_K": 300}, "method": {"name": "the phonons' Boltzmann equation with three-phonon, four-phonon and isotope scattering, and wave-like tunnelling between branches, on forces from r²SCAN", "program": "The DFT code, phono3py 4.13 and FourPhonon 1.3, with our own scripts for the force constants", "known_error": "In our test of r²SCAN near 300 K on 44 crystals that are bonded in three dimensions, it lay typically 13% above single crystals' measured values and 50% above polycrystals', and one in ten was off by a factor of 2."}, "notes": ["Se and S are ordered here on sites with like surroundings, over which a real sample may mix them at random. The conductivity is the ordered model's. Scattering by disorder is left out, so the disordered alloy's may be several times lower, above all where it mixes unlike masses.", "The conductivity is a mean over directions, for the perfect lattice as it is at 0 K, whether or not that survives to this temperature.", "The force constants were fitted to the forces in 178 randomly displaced supercells, with Born charges found by perturbation theory with r²SCAN.", "The strongest bonds set the cubic forces' share, which says little of a loosely held atom.", "The carriers' medians are weighted by the heat that each mode carries, and that of the free path needn't be the product of the other two. These medians follow whichever modes still carry the heat, so more scattering can raise them.", "Branches are counted from the lowest at each wavevector.", "The phonons' mesh has 1,210 wavevectors, and a listed mode's share of the heat is that of all its equivalent wavevectors together. The modes nearest Γ also stand for the longer waves that the mesh misses, so their shares, and those of the lowest frequencies, depend on the mesh.", "The grains' walls are taken to scatter every phonon. The values by axis within one grain have the bulk crystal's tunnelling.", "Wavevectors q are in the reciprocal axes of the conventional cell.", "The remaining notes are on the crystal's structure and ground state.", "The gap in r²SCAN is typically 20 to 30% too narrow, by our tests."], "values": {"conductivity_W_per_m_K": 33, "conductivity_by_axis_W_per_m_K": {"a": 33, "b": 33, "c": 35}, "isotopically_pure_conductivity_W_per_m_K": 36, "conductivity_in_100_nm_grains_W_per_m_K": 15, "conductivity_by_axis_within_one_100_nm_grain_W_per_m_K": {"a": 16, "b": 16, "c": 12}, "frequency_below_which_heat_is_carried_in_100_nm_grains_cm-1": {"50%": 122, "90%": 275}, "percent_of_heat_by_the_lowest_three_branches_in_100_nm_grains": 63, "lattice_thermal_diffusivity_mm2_per_s": 17, "isochoric_heat_capacity_MJ_per_m3_K": 1.95, "heat_carriers": {"median_free_path_nm": 160, "median_speed_km_per_s": 4.0, "median_lifetime_ps": 36, "percent_of_heat_capacity_that_carries_half_the_heat": 1.5}, "frequency_below_which_heat_is_carried_cm-1": {"50%": 92, "90%": 237}, "percent_of_heat_by_frequency_cm-1": {"0 to 50": 21, "50 to 100": 36, "100 to 150": 24, "150 to 200": 5, "200 to 250": 7, "250 to 300": 4, "over 300": 3}, "percent_of_heat_by_branch": {"1": 34, "2": 26, "3": 21, "4": 1, "5": 3, "6": 4, "7 to 24": 12}, "modes_that_carry_the_most_heat": [{"branch": 3, "at": "q = (1/11, 0, 1/5)", "equivalent_wavevectors": 8, "frequency_cm-1": 75, "speed_km_per_s": 7.8, "lifetime_ps": 55, "percent_of_heat": 3.5}, {"branch": 3, "at": "q = (1/11, 0, 0)", "equivalent_wavevectors": 4, "frequency_cm-1": 44, "speed_km_per_s": 7.4, "lifetime_ps": 100, "percent_of_heat": 3.1}, {"branch": 1, "at": "q = (1/11, 0, 1/5)", "equivalent_wavevectors": 8, "frequency_cm-1": 34, "speed_km_per_s": 3.8, "lifetime_ps": 190, "percent_of_heat": 2.9}, {"branch": 3, "at": "q = (0, 0, 1/5)", "equivalent_wavevectors": 2, "frequency_cm-1": 49, "speed_km_per_s": 7.0, "lifetime_ps": 130, "percent_of_heat": 2.2}, {"branch": 2, "at": "q = (1/11, 1/11, 1/5)", "equivalent_wavevectors": 8, "frequency_cm-1": 49, "speed_km_per_s": 4.5, "lifetime_ps": 110, "percent_of_heat": 2.1}, {"branch": 2, "at": "q = (1/11, 0, 0)", "equivalent_wavevectors": 4, "frequency_cm-1": 33, "speed_km_per_s": 5.4, "lifetime_ps": 110, "percent_of_heat": 1.9}, {"branch": 3, "at": "q = (1/11, 1/11, 1/5)", "equivalent_wavevectors": 8, "frequency_cm-1": 92, "speed_km_per_s": 7.8, "lifetime_ps": 30, "percent_of_heat": 1.7}, {"branch": 1, "at": "q = (1/11, 0, 2/5)", "equivalent_wavevectors": 8, "frequency_cm-1": 65, "speed_km_per_s": 5.2, "lifetime_ps": 80, "percent_of_heat": 1.7}], "heat_capacity_weighted_anharmonic_linewidth_percent_of_frequency": 0.35, "cubic_forces_at_classical_thermal_displacements_percent_of_harmonic": 14, "four_phonon_percent_of_heat_carrying_phonons_scattering": 4, "tunnelling_percent_of_conductivity": 0}, "structure": {"cell": {"a": 5.099, "c": 9.741}, "sites": [["Al", "8g", 0.1685, 0.2448, 0.1273], ["C", "2a", 0, 0, 0], ["C", "2c", 0, 0.5, 0.25], ["Se", "2b", 0, 0, 0.5], ["S", "2d", 0, 0.5, 0.75]], "relaxed_in": "r²SCAN", "starting_structure": "a calculated one from the Open Quantum Materials Database"}, "ground_state": {"method": "r²SCAN", "program": "dft", "energy_above_hull_meV_per_atom": 8, "magnetic_order": "none"}, "notes_on_the_results": {"notes": ["The conductivity would be 4% higher without four-phonon scattering, and 1% lower in the relaxation-time approximation.", "Our own correction for the longest sound waves, which phono3py's mesh samples poorly, gives 11% of the conductivity.", "By the fitted force constants, the lowest optical mode at Γ is 174 cm⁻¹, moving the atoms mostly perpendicular to c, with 52% of its kinetic energy on Al, 33% on Se and 13% on S; and the lowest mode of the waves that double the cell, at q = (1/2, 0, 1/2), is 120 cm⁻¹, moving the atoms mostly along c, with 67% of its kinetic energy on Se and 29% on Al.", "A separate calculation of its harmonic spectrum, by frozen waves, found no imaginary mode at its own wavevectors."]}, "run_times": {"this_property": ["Drawing of randomly displaced supercells: 2 s on 4 vCPUs (AMD EPYC).", "r²SCAN single point, 68 runs: from 6 s (32 atoms, 18 k-points) to 15 s (40 atoms, 24 k-points) on 16 vCPUs, summing to 10 min.", "r²SCAN single point, 114 runs: from 9 s (24 atoms, 16 k-points) to 34 s (40 atoms, 9 k-points) on 4 vCPUs (AMD EPYC), summing to 28 min.", "r²SCAN DFPT permittivity and Born charges with their ground state (8 atoms, 128 k-points, further k-points of its own for the field's response): 11 s on 16 vCPUs (AMD EPYC).", "phono3py and FourPhonon, phonon Boltzmann transport with three-phonon scattering and randomly sampled four-phonon processes, after a fit of force constants to given forces (8 atoms, 1,210 three-phonon q-points): 3.1 min on 16 vCPUs (AMD EPYC).", "Together these used 5.4 vCPU-hours."]}}